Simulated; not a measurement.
{"fragment": "C2H2", "formula": "C2H2", "face": "θ-CuAl₂(101)", "about": "Part of a network of reactions for the thermal atomic layer deposition of CuAl2 on itself. The slab was cut from the crystal at rev-vdW-DF2's lattice (a = 6.044, c = 4.870 Å), and is 6.3 Å thick, with its lowest 42% of atoms held and Al and Cu outermost. In rev-vdW-DF2 its surface energy is 20% above that of the lowest face that was tried, (001), at chemical potentials midway between those of the film's equilibria with its two neighbouring solids. In rev-vdW-DF2's tests of this slab with Cl, CO and an adatom, a finer k-mesh than the energies' moved an energy of adsorption by up to 0.03 eV (2.5%), a wider cell (where the site was the same) by 0.01 eV (1.1%), and more held layers by 0.11 eV (10.4%), where the percentages are of those energies' mean size. By rev-vdW-DF2's static energies this ending would take up more Al even at the film's Al-poor limit, so a lone fragment here binds to a face that would probably be partly covered. The film is taken to be this form of the crystal, though it may grow in another, or be amorphous.", "method": "Plane-wave PAW DFT. rev-vdW-DF2 made the structures and vibrations, from starts that learned potentials proposed, and r²SCAN+rVV10, optB88-vdW and RPBE are single points on those structures. optB88-vdW is close kin to rev-vdW-DF2, so their agreement shows little, and RPBE has no dispersion, so it binds large fragments too weakly. A star marks what is adsorbed. Each fragment is alone in its cell on a clean face, where a film that grows is crowded and rough. Energies are electronic, with no zero-point energy unless they say so. The slab is Al48Cu24, with its lowest 30 atoms held, in a cell of 1.41 nm² by 22.5 Å, with a dipole correction. Its k-mesh is 2×2 shifted for structures and 3×3 shifted for energies, which are extrapolated from a Gaussian smearing of 0.2 eV. Each energy had a search for lower electronic states. rev-vdW-DF2's also tested for a magnet, and the other methods have spin only where it found one. Free molecules and solids were relaxed in rev-vdW-DF2 too, in cells and meshes of their own, and each method has one cutoff for them and the slab. Atoms count as bonded within 1.22 times the sum of their covalent radii plus 0.1 Å, and hollows of different stacking aren't told apart. Wavenumbers are with the slab held still, so by the reduced mass the stretch of a bond to one of its atoms is too low, by up to about half where that atom is much the lighter.", "search": "The learned potential PET-MAD relaxed 40 starts, which were made by docking it at random sites. It then tried 16 changes to the lowest. Another learned potential relaxed 96 more starts. DFT relaxed 2 of the proposed structures.", "known_errors": ["Against 9 binding energies of H, O and small molecules on Ru, Rh and Ir, derived from measurements, the mean absolute error was 0.33 eV (29% of the mean size) in rev-vdW-DF2, 0.49 (43%) in r²SCAN+rVV10, 0.33 (29%) in optB88-vdW and 0.29 (25%) in RPBE. In rev-vdW-DF2, all of them were too strong. RPBE's error is mostly that of NH₃ and two alkanes, which it binds too weakly or not at all. In rev-vdW-DF2, 7 differences between them of over 0.2 eV (0.61 on average) were 25% off, and 100% had the right sign. So rev-vdW-DF2 missed our pass mark (0.2 eV and 25%, with differences under 50% off and 85% right in sign). Trends between faces are barely tested. No measured case had a halogen, a precursor or a large ligand, or was on Mo or a compound.", "A random 75 early fragments were searched again, about three times as hard and from another seed. In rev-vdW-DF2 that found a state over 0.1 eV lower (3% of a mean formation energy) in 6 of them, by at most 0.8 eV. The larger ones among them had had about 50 to 65 starts on PET-MAD, where later ones have 112."], "adsorption_energy_eV": {"reaction": "C2H2(g) → C2H2*", "rev-vdW-DF2": -2.01, "r²SCAN+rVV10": -2.24, "optB88-vdW": -2.02, "RPBE": -1.45, "range": "0.79 eV, 41% of their mean size (0.23 eV without RPBE)", "signs": "agree"}, "formation_energy_eV": {"reaction": "2 CH4(g) → C2H2* + 3 H2(g)", "rev-vdW-DF2": 2.49, "r²SCAN+rVV10": 2.67, "optB88-vdW": 2.41, "RPBE": 3.08, "range": "0.67 eV, 25% of their mean size (0.26 eV without RPBE)", "signs": "agree"}, "desorption": {"about": "Whole, by detailed balance with an ideal gas, assuming that every collision sticks with no barrier, on 15 sites a nm². It may react sooner. The adsorbate's atoms vibrate harmonically on a rigid slab, with imaginary modes and those under 50 cm⁻¹ raised to that, which understates the entropy of what is loosely bound.", "°C": [200, 300, 400], "rev-vdW-DF2_zero_point_change_on_adsorbing_eV": 0.09, "free_energy_of_adsorption_at_10_Pa_eV": {"rev-vdW-DF2": [-0.75, -0.49, -0.24], "r²SCAN+rVV10": [-0.98, -0.72, -0.47], "optB88-vdW": [-0.76, -0.51, -0.25], "RPBE": [-0.19, 0.07, 0.32]}, "log10_rate_constant_per_s": {"rev-vdW-DF2": [-3.8, -0.2, 2.3], "r²SCAN+rVV10": [-6.3, -2.2, 0.6], "optB88-vdW": [-3.9, -0.3, 2.3], "RPBE": [2.2, 4.7, 6.5], "range": [8.5, 6.9, 5.9], "range_without_RPBE": [2.5, 2.0, 1.7]}}, "in_rev-vdW-DF2": {"bonded": "C to 1 Al and 1 Cu (×2)", "bonds_to_the_slab_Å": {"C1–Al(s)": [1.98], "C1–Cu(s)": [2.21], "C3–Al(s)": [2.01], "C3–Cu(s)": [2.16]}, "own_bonds_Å": {"C1–H2": 1.1, "C1–C3": 1.38, "C3–H4": 1.1}, "bader_charge_e": -1.45, "bader_charges_e": {"C1": -0.77, "H2": 0.03, "C3": -0.73, "H4": 0.02}, "work_function_eV": {"clean": 4.6, "with_it": 4.5}, "d_band_centre_of_the_bonded_atoms_when_clean_eV": -3.3, "largest_move_of_a_slab_atom_Å": 0.27, "wavenumbers_cm-1": "214 261 323 436 532 685 952 1024 1208 1324 2939 2972", "poses_and_their_eV_above_it_on_the_structures_mesh": [["C to 1 Al and 1 Cu (×2)", 0.0], ["C to 1 Al and 1 Cu (×2)", 0.21]], "structure_Å": "C1 0.00 0.00 1.38; H2 -0.50 -0.26 2.33; C3 1.35 -0.26 1.23; H4 1.89 -0.71 2.08; Cu(s) 0.31 -1.50 -0.20; Al(s) -0.99 0.91 -0.07; Al(s) 2.35 0.27 -0.44"}, "run_times": ["a search for a fragment's poses with the learned potential PET-MAD (76 atoms): 263 s on 16 vCPUs (Intel Xeon).", "relaxations with a learned potential, and not DFT (76 atoms): 14 s on one shared H100.", "rev-vdW-DF2 relaxation of a slab, 3 runs (72 to 76 atoms): 49 to 65 s each on 16 vCPUs (AMD EPYC, Intel Xeon).", "rev-vdW-DF2 single point on a slab, with a search for lower electronic states, 3 runs (72 to 76 atoms): 18 to 303 s each on 16 vCPUs (AMD EPYC, Intel Xeon).", "r²SCAN+rVV10 single point on a slab, with a search for lower electronic states, 2 runs (72 to 76 atoms): 145 to 152 s each on 16 vCPUs (Intel Xeon).", "optB88-vdW single point on a slab, with a search for lower electronic states, 2 runs (72 to 76 atoms): 28 to 42 s each on 16 vCPUs (AMD EPYC).", "RPBE single point on a slab, with a search for lower electronic states, 2 runs (72 to 76 atoms): 21 to 36 s each on 16 vCPUs (AMD EPYC).", "rev-vdW-DF2 force constants of an adsorbate by finite differences in the DFT code (76 atoms): 294 s on 16 vCPUs (Intel Xeon)."]}